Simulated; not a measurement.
{"formula": "MgRuCl6", "space_group": "P-31m", "property": "effective masses", "method": {"name": "r²SCAN+rVV10 without spin–orbit coupling or phonons, as the bare bands' conductivity masses, averaged over each edge's carriers at 300 K", "program": "The DFT code and BoltzTraP2 26.3.1"}, "notes": ["A carrier's mass is the harmonic mean over directions.", "The distance to the next band is the least at one k-point, among the states within 0.1 eV of the edge.", "The moments are held in their order, which a real crystal may have lost at 300 K. Another order, even of nearly the same energy, can halve or double a heavy mass.", "Values are capped at 50 mₑ. A heavier mass is only rough, and the interpolation's noise can make it far too light.", "The remaining notes are on the crystal's structure and ground state.", "Without a U, the gap in r²SCAN+rVV10 of a compound with moments on an open d shell can be several times too narrow.", "r²SCAN+rVV10 can choose the wrong magnetic order, or give one to a crystal that really has none."], "caution": "Some of these results are doubtful; see the notes after them.", "values": {"electron_mass_mₑ": 5.1, "electron_masses_by_direction_mₑ": {"in the ab plane": 3.4, "along c": "over 50"}, "electron_density_of_states_mass_mₑ": 8.9, "effective_density_of_conduction_states_at_300_K_per_cm3": 6.7e+20, "distance_to_the_next_conduction_band_of_its_spin_eV": 0.0, "hole_mass_mₑ": 6.5, "hole_masses_by_direction_mₑ": {"in the ab plane": 16, "along c": 3.0}, "hole_density_of_states_mass_mₑ": 9.3, "effective_density_of_valence_states_at_300_K_per_cm3": 7.1e+20, "distance_to_the_next_valence_band_of_its_spin_eV": 0.52}, "structure": {"cell": {"a": 6.088, "c": 6.05}, "sites": [["Mg", "1a", 0, 0, 0], ["Ru", "1b", 0, 0, 0.5], ["Cl", "6k", 0.3083, 0, 0.2691]], "relaxed_in": "r²SCAN+rVV10", "starting_structure": "a calculated one from the Alexandria database"}, "ground_state": {"method": "r²SCAN+rVV10", "program": "dft", "energy_above_hull_meV_per_atom": 48, "magnetic_order": "antiferromagnetic"}, "notes_on_the_results": {"notes": ["Electrons: 3.40 mₑ in the ab plane and 700 along c, with a harmonic mean of 5.08. Their density-of-states mass, with all bands and valleys, is 8.89 mₑ. At the edge's own wavevector, the next band of its spin lies 0.19 eV higher. Among the states within 0.1 eV of the edge, that vertical distance falls to zero.", "The gap of these bands, 0.54 eV, is well under HSE06's, 1.86, so their edges may be other states than the real ones, or have other shapes.", "The magnetic cell is twice as large as the crystal's primitive cell. That folds the bands, so the next band can be the same one, brought from another wavevector.", "The remaining notes are on the crystal's structure and ground state.", "The crystal's relaxation began in space group C2/m with 8 atoms in the primitive cell, and ended within 0.03 Å of the higher symmetry of space group P-31m.", "The ground state leaves out spin–orbit coupling, which is strong on Ru, and can change or remove the moments, and with them the order and any gap."], "on_the_method": {"known_error": "We have no test on magnets or on bands as narrow as its electrons' and holes', whose masses depend strongly on the functional, and whose real carriers often hop as small polarons."}}, "run_times": {"this_property": ["r²SCAN+rVV10 single point with band energies, 4 runs (16 atoms, 96 k-points, spin-polarised): from 15 s (bands at 44 k-points) to 59 s (bands at 284 k-points) on 16 vCPUs (Intel Xeon), summing to 2.8 min.", "BoltzTraP2, band interpolation and Boltzmann transport (16 atoms, 6 bands, 292 irreducible k-points): 3 s on 4 vCPUs (Intel Xeon).", "Together these used 44 vCPU-minutes."]}}